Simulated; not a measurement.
{"material": "amorphous SiO₂/largely crystalline HfO₂ with an oxide layer of 50% Sn and 50% Zr", "family": "dipole layers between amorphous silica and largely crystalline hafnia", "design": {"dopant": "Zr", "codopant": "Sn", "share": 50}, "added_cations_1e14_per_cm2": {"Sn": 3.63, "Zr": 3.63}, "method": "Learned potentials made this structure. NEP89 quenched the two films, and PET-MAD relaxed them, and then, with every mass set to 25 u, melted the middle of the stack at 5000 K, held it at 3200 K for 4.5 ps, cooled it to 1400 K in 9 ps and then to 100 K, and relaxed it. r²SCAN at 500 eV (PAW, Γ point, dipole correction) then relaxed it for up to 12 steps, towards 0.12 eV/Å. Atoms tagged 0 stayed where the potentials put them, and those tagged 2 moved as one body. The undoped stacks' and crystalline oxides' values were calculated beforehand in the DFT code, with the same PAW files. A threshold shift is the vacuum step of a blank, which is the same stack with a layer of HfO₂, less this stack's.", "check_against_measurements": "This method missed its check: for six elements, differences between mean shifts were 0.32 V off, where 0.25 was allowed and predicting no change gives 0.44. That supports a large change's direction, and not its size. The other quantities are unchecked. No measured shift was compared for Sn. No measured shift was compared for Zr.", "limits": "There is no silicon channel, gate metal or fixed charge, and the layer was put at the interface by hand. The potentials have no explicit long-range electrostatics. PET-MAD's energies favour large dipoles more than r²SCAN's do, so it probably exaggerates differences between layers. The slab's free faces can set its gap. The melt's height is fixed by an assumed volume for each oxide, which the added thickness mostly repeats.", "note": "This is one small glass. Its step scatters from glass to glass by 0.6 to 1.2 V, depending on the layer, so only the mean of many is a prediction. A state's shares are as the DFT code divides it among the atoms, and another division would give other shares.", "zero_of_the_shifts": "The blank only adds HfO₂ to HfO₂, which should shift nothing, yet its vacuum step lies 0.26 ± 0.05 V from that of the stack with no layer, for an unknown cause. So the zero of these shifts is unsure by about that much, and those from the blank were mostly more negative than the measured ones. This layer's mean shift is negative from the blank and positive from the stack with no layer, so the calculation doesn't show which way it moves a threshold.", "threshold_shift_of_all_cells_V": {"mean": -0.092, "standard_error": 0.066, "cells": 121, "mean_from_the_stack_with_no_layer": 0.193}, "r2SCAN": {"vacuum_step_hafnia_less_silica_eV": -1.352, "slab_gap_eV": 3.005, "highest_filled_state_shares": {"O": 0.95, "Si": 0.03, "Hf": 0.0, "Zr": 0.0, "Sn": 0.02}, "lowest_empty_state_shares": {"O": 0.53, "Si": 0.02, "Hf": 0.02, "Zr": 0.08, "Sn": 0.35}, "threshold_shift_V": -0.647, "largest_force_left_eV_per_angstrom": 0.086, "dopants": {"Sn": {"effective_coordination_number": 4.72, "oxygen_bond_angstrom": 2.008, "share_of_its_oxygens_on_Si": 0.1, "share_of_its_oxygens_on_Hf": 0.7}, "Zr": {"effective_coordination_number": 5.31, "oxygen_bond_angstrom": 2.102, "share_of_its_oxygens_on_Si": 0.05, "share_of_its_oxygens_on_Hf": 0.77}}, "Si_O_Si_bridges": 48, "oxygens_on_one_Si": 1, "O_O_bonds": 0}, "HSE06_on_that_structure": {"vacuum_step_hafnia_less_silica_eV": -1.411, "slab_gap_eV": 4.206}, "structure_from_the_learned_potentials": {"cell_angstrom": [10.5, 10.5, 29.0], "elements": "O O O O Si O O Si O O O Si O O Si O O Si O O O O O O O O O O Si O Si O Si O O Si O Si O O O O Si O Si O O Si O O Si Si Si O O Si O O O O O Si Si O Si Si O Si Si Si O O O O O O O O O O O Hf Hf O Hf Hf O O O O O O O O O O O O O Hf O Hf O Hf O O O Hf O O O O Hf O O O O O Hf O Hf O Hf Hf Hf Hf Hf Hf Hf Hf O O O Hf Hf O O Hf O O O Hf O Hf O O O O O O Zr O Sn O O Sn Zr O Zr Sn O O O O Sn O Zr O", "tags": "101111010100111100110011010010011000100010010101010101110000000101001001112111112221212111222121222222121211122211112212112111112122122222221112111111111111111111111111", "positions_angstrom": [[1.122, 1.946, 9.719], [8.316, 8.392, 5.29], [4.928, 3.828, 11.696], [1.393, 0.459, 11.861], [1.41, 2.036, 11.324], [8.68, 4.657, 12.05], [6.318, 6.711, 5.112], [4.324, 2.182, 11.848], [1.421, 1.264, 5.366], [6.649, 0.523, 9.945], [6.534, 1.057, 5.791], [5.37, 5.598, 5.803], [4.73, 9.178, 10.177], [4.37, 5.088, 9.413], [8.635, 8.856, 11.345], [0.178, 2.879, 11.976], [9.181, 1.003, 5.432], [1.27, 0.757, 8.663], [7.822, 10.049, 12.063], [8.307, 2.023, 11.431], [0.269, 9.429, 5.566], [5.67, 9.144, 5.598], [8.169, 7.38, 12.101], [3.273, 7.379, 9.043], [2.613, 5.385, 7.407], [6.571, 5.678, 10.817], [7.86, 4.992, 7.968], [8.038, 2.604, 7.148], [5.009, 5.209, 10.895], [3.978, 0.631, 5.566], [2.709, 4.539, 6.022], [9.056, 6.167, 9.938], [3.688, 7.978, 10.496], [3.137, 3.019, 6.32], [5.168, 0.045, 7.864], [8.206, 8.943, 8.191], [1.175, 9.856, 9.46], [0.126, 0.5, 5.949], [1.202, 4.577, 5.43], [2.591, 0.856, 7.736], [2.757, 2.8, 11.593], [9.595, 8.329, 7.612], [6.825, 8.054, 5.873], [4.328, 6.728, 11.474], [2.78, 1.459, 6.235], [4.212, 1.253, 10.34], [8.992, 4.563, 5.628], [8.092, 5.934, 11.229], [10.44, 6.802, 5.638], [5.884, 1.54, 12.236], [10.389, 5.257, 6.111], [1.165, 9.56, 11.056], [3.793, 6.082, 8.247], [10.236, 8.936, 11.517], [9.413, 3.644, 9.737], [7.121, 0.934, 11.449], [3.939, 5.173, 5.135], [8.042, 10.459, 7.625], [7.034, 8.044, 7.502], [0.086, 0.824, 7.561], [4.993, 6.322, 7.204], [9.786, 8.22, 5.996], [7.77, 4.099, 6.618], [8.212, 8.798, 9.791], [9.235, 4.966, 8.837], [5.116, 0.164, 9.527], [6.305, 4.276, 5.96], [5.329, 0.082, 6.241], [9.267, 3.291, 11.32], [7.97, 1.132, 6.513], [10.423, 5.112, 7.745], [2.357, 8.483, 11.268], [4.374, 7.136, 16.115], [1.934, 3.642, 19.779], [5.793, 7.105, 23.834], [6.932, 8.936, 18.275], [9.933, 3.673, 20.251], [10.031, 0.098, 20.247], [4.63, 3.598, 20.182], [6.268, 5.836, 14.371], [8.556, 1.854, 22.072], [1.836, 8.851, 23.46], [4.422, 0.102, 22.361], [1.856, 7.237, 19.487], [9.67, 3.604, 22.361], [6.0, 5.321, 19.776], [5.834, 5.348, 21.878], [9.913, 7.187, 20.2], [7.186, 6.987, 19.894], [7.288, 7.249, 16.48], [8.235, 7.1, 23.887], [2.983, 0.101, 23.885], [3.307, 5.352, 22.073], [4.725, 5.277, 18.219], [0.542, 7.104, 23.832], [2.077, 0.109, 19.815], [5.793, 3.601, 23.836], [0.585, 8.85, 21.875], [2.984, 3.601, 23.888], [1.835, 5.351, 23.46], [8.234, 0.101, 23.885], [7.088, 8.85, 23.462], [4.964, 0.066, 20.084], [1.836, 1.849, 23.461], [9.743, 5.435, 18.299], [0.584, 5.352, 21.874], [4.654, 7.01, 20.295], [0.537, 8.927, 19.634], [6.744, 10.424, 15.878], [3.306, 1.853, 22.072], [8.558, 8.851, 22.071], [8.555, 5.352, 22.07], [0.366, 1.961, 16.411], [9.497, 0.371, 16.205], [1.738, 9.22, 17.695], [9.034, 3.009, 16.466], [8.234, 3.603, 23.888], [5.834, 1.843, 21.879], [3.387, 3.668, 18.33], [0.583, 1.843, 21.876], [3.367, 0.199, 18.231], [6.009, 8.454, 14.368], [7.086, 1.85, 23.463], [5.761, 8.891, 16.509], [2.783, 7.369, 17.658], [0.742, 5.452, 19.665], [0.891, 1.802, 19.824], [7.561, 1.598, 16.404], [4.421, 3.603, 22.365], [5.927, 1.986, 19.762], [2.984, 7.101, 23.886], [5.834, 8.849, 21.878], [7.382, 1.731, 18.362], [9.672, 0.102, 22.359], [7.086, 5.351, 23.463], [3.306, 8.852, 22.071], [0.543, 3.603, 23.83], [4.422, 7.103, 22.362], [5.794, 0.103, 23.834], [0.542, 0.102, 23.832], [1.342, 0.289, 15.313], [8.36, 7.062, 18.285], [9.807, 8.487, 17.904], [9.672, 7.102, 22.359], [7.187, 3.623, 20.025], [7.231, 5.138, 17.956], [10.168, 2.07, 18.337], [1.016, 3.538, 15.442], [6.361, 3.158, 16.019], [3.311, 8.834, 13.836], [0.086, 9.132, 16.1], [3.771, 1.571, 13.368], [2.084, 5.13, 15.642], [2.086, 1.85, 17.742], [3.785, 4.128, 16.262], [3.182, 0.166, 14.516], [4.315, 7.175, 13.972], [2.051, 5.294, 17.837], [5.737, 4.964, 16.299], [5.729, 8.626, 19.807], [1.506, 7.13, 16.097], [4.555, 1.913, 18.285], [3.005, 5.738, 14.026], [4.067, 10.314, 16.272], [7.642, 7.357, 14.47], [9.424, 8.113, 14.812], [8.708, 3.59, 18.567], [4.312, 8.771, 18.223]]}, "structure_after_r2SCAN": {"cell_angstrom": [10.5, 10.5, 29.0], "elements": "O O O O Si O O Si O O O Si O O Si O O Si O O O O O O O O O O Si O Si O Si O O Si O Si O O O O Si O Si O O Si O O Si Si Si O O Si O O O O O Si Si O Si Si O Si Si Si O O O O O O O O O O O Hf Hf O Hf Hf O O O O O O O O O O O O O Hf O Hf O Hf O O O Hf O O O O Hf O O O O O Hf O Hf O Hf Hf Hf Hf Hf Hf Hf Hf O O O Hf Hf O O Hf O O O Hf O Hf O O O O O O Zr O Sn O O Sn Zr O Zr Sn O O O O Sn O Zr O", "tags": "101111010100111100110011010010011000100010010101010101110000000101001001112111112221212111222121222222121211122211112212112111112122122222221112111111111111111111111111", "positions_angstrom": [[1.082, 1.958, 9.688], [8.316, 8.392, 5.29], [5.005, 3.925, 11.664], [1.537, 0.52, 11.818], [1.462, 2.105, 11.261], [8.73, 4.703, 12.043], [6.318, 6.711, 5.112], [4.366, 2.329, 11.747], [1.421, 1.264, 5.366], [6.689, 0.547, 9.928], [6.534, 1.057, 5.791], [5.37, 5.598, 5.803], [4.703, 9.277, 10.167], [4.388, 5.112, 9.408], [8.689, 8.926, 11.319], [0.214, 2.896, 11.95], [9.181, 1.003, 5.432], [1.27, 0.757, 8.663], [7.851, 10.09, 12.048], [8.318, 2.065, 11.476], [0.269, 9.429, 5.566], [5.67, 9.144, 5.598], [8.253, 7.434, 12.048], [3.298, 7.416, 8.994], [2.613, 5.385, 7.407], [6.637, 5.748, 10.764], [7.86, 4.992, 7.968], [8.038, 2.604, 7.148], [5.075, 5.298, 10.854], [3.978, 0.631, 5.566], [2.709, 4.539, 6.022], [9.108, 6.189, 9.913], [3.705, 8.04, 10.43], [3.137, 3.019, 6.32], [5.168, 0.045, 7.864], [8.206, 8.943, 8.191], [1.208, 9.864, 9.456], [0.126, 0.5, 5.949], [1.202, 4.577, 5.43], [2.591, 0.856, 7.736], [2.792, 2.931, 11.406], [9.595, 8.329, 7.612], [6.825, 8.054, 5.873], [4.424, 6.83, 11.382], [2.78, 1.459, 6.235], [4.273, 1.38, 10.256], [8.992, 4.563, 5.628], [8.153, 5.971, 11.205], [10.44, 6.802, 5.638], [5.878, 1.57, 12.183], [10.389, 5.257, 6.111], [1.229, 9.606, 11.051], [3.793, 6.082, 8.247], [10.278, 9.051, 11.517], [9.399, 3.649, 9.74], [7.137, 0.969, 11.437], [3.939, 5.173, 5.135], [8.042, 10.459, 7.625], [7.034, 8.044, 7.502], [0.086, 0.824, 7.561], [4.993, 6.322, 7.204], [9.786, 8.22, 5.996], [7.77, 4.099, 6.618], [8.238, 8.816, 9.788], [9.235, 4.966, 8.837], [5.146, 0.234, 9.504], [6.305, 4.276, 5.96], [5.329, 0.082, 6.241], [9.29, 3.319, 11.326], [7.97, 1.132, 6.513], [10.423, 5.112, 7.745], [2.363, 8.468, 11.227], [4.469, 7.379, 15.843], [2.068, 3.91, 19.443], [5.945, 7.37, 23.485], [7.059, 9.241, 17.972], [10.066, 3.94, 19.897], [10.155, 0.363, 19.894], [4.772, 3.852, 19.839], [6.353, 6.07, 14.102], [8.708, 2.119, 21.723], [1.988, 9.116, 23.111], [4.574, 0.367, 22.012], [1.967, 7.489, 19.17], [9.821, 3.869, 22.012], [6.133, 5.573, 19.432], [5.986, 5.614, 21.529], [10.02, 7.454, 19.847], [7.311, 7.255, 19.567], [7.394, 7.514, 16.217], [8.387, 7.365, 23.538], [3.135, 0.367, 23.536], [3.459, 5.617, 21.724], [4.845, 5.519, 17.898], [0.694, 7.369, 23.483], [2.205, 0.377, 19.513], [5.945, 3.866, 23.487], [0.737, 9.115, 21.526], [3.136, 3.866, 23.539], [1.987, 5.616, 23.111], [8.386, 0.366, 23.536], [7.24, 9.116, 23.113], [5.087, 0.331, 19.751], [1.988, 2.114, 23.112], [9.884, 5.696, 17.95], [0.736, 5.617, 21.525], [4.783, 7.265, 19.944], [0.668, 9.198, 19.3], [6.833, 10.699, 15.566], [3.458, 2.118, 21.723], [8.71, 9.116, 21.722], [8.707, 5.618, 21.721], [0.492, 2.216, 16.088], [9.606, 0.644, 15.859], [1.859, 9.485, 17.404], [9.176, 3.285, 16.132], [8.386, 3.868, 23.539], [5.986, 2.109, 21.53], [3.515, 3.908, 17.999], [0.735, 2.108, 21.527], [3.499, 0.456, 17.952], [6.118, 8.686, 14.114], [7.238, 2.115, 23.114], [5.889, 9.165, 16.222], [2.901, 7.643, 17.353], [0.874, 5.701, 19.325], [1.017, 2.069, 19.478], [7.722, 1.839, 16.056], [4.573, 3.868, 22.016], [6.075, 2.245, 19.415], [3.136, 7.366, 23.537], [5.986, 9.114, 21.529], [7.524, 1.997, 18.014], [9.824, 0.368, 22.01], [7.238, 5.616, 23.114], [3.458, 9.117, 21.722], [0.695, 3.869, 23.481], [4.573, 7.369, 22.013], [5.946, 0.368, 23.485], [0.694, 0.367, 23.483], [1.452, 0.507, 15.036], [8.52, 7.314, 17.999], [9.919, 8.772, 17.584], [9.824, 7.367, 22.01], [7.322, 3.877, 19.688], [7.367, 5.405, 17.64], [10.283, 2.322, 18.0], [1.132, 3.798, 15.114], [6.512, 3.414, 15.713], [3.444, 9.083, 13.552], [0.2, 9.37, 15.789], [3.788, 1.904, 13.289], [2.186, 5.391, 15.353], [2.21, 2.1, 17.432], [3.896, 4.38, 15.943], [3.28, 0.373, 14.277], [4.423, 7.407, 13.736], [2.174, 5.558, 17.51], [5.851, 5.189, 15.992], [5.862, 8.88, 19.481], [1.605, 7.411, 15.795], [4.687, 2.168, 17.952], [3.073, 6.0, 13.734], [4.179, 10.527, 16.003], [7.74, 7.573, 14.237], [9.515, 8.344, 14.535], [8.825, 3.85, 18.213], [4.431, 9.024, 17.938]]}, "run_times": ["melt and quench of 2 cells with the learned potential PET-MAD, 64 runs (168 atoms): 2,034 to 7,077 s each on 4 vCPUs (AMD EPYC, Intel Xeon).", "r²SCAN relaxation, 127 runs (168 atoms): 129 to 1,223 s each on 16 vCPUs (AMD EPYC, Intel Xeon).", "HSE06 single point, 4 runs (168 atoms): 592 to 696 s each on 16 vCPUs (AMD EPYC, Intel Xeon)."]}